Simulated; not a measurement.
{"formula": "CsHgCrBr6", "space_group": "P312", "property": "relaxed structure and formation energy", "method": {"name": "r²SCAN+U+rVV10 (U = 1 eV on Cr)", "program": "dft", "known_error": "On oxides and halides with a U in our tests, it missed measured formation enthalpies by 0.03 eV per atom and volumes by 2% on average. Its competing phases and elements may have used any of our builds. Put on one zero, their energies agreed within 0.13 meV per atom in nine of ten, but about one magnetic run in fifty ended in another state."}, "notes": ["A learned potential took the relaxation's first steps, and DFT finished it. No distortion of lower symmetry was looked for, except any that an order of spins or orbitals brings, so the crystal may be unstable against one.", "The values with spin–orbit coupling rest on a further run, with no atom moved and the spins started along c. All the others leave it out.", "The hull is built from a list of measured and predicted phases of these elements, in the same method. Most of those were relaxed by a learned potential and then loosely by DFT, which in a few left the potential's cell as it was.", "The energies of the metals with a U, and of O₂, F₂ and Cl₂, each have a shift that is fitted to measured formation enthalpies.", "The formation energy is relative to bcc Cs, solid Hg, Cr's fitted energy and solid Br₂.", "Our list of phases has no other structure of this formula, so none was compared.", "Its gap is called direct or indirect in the zone of the magnetic cell, which is twice as large as the crystal's primitive cell and folds its bands.", "In our tests on five chlorides and bromides, the gap in r²SCAN with a U was up to 1.5 eV too narrow.", "r²SCAN+U+rVV10 can choose the wrong magnetic order, or give one to a crystal that really has none."], "structure": {"cell": {"a": 6.891, "c": 8.036}, "sites": [["Cs", "1a", 0, 0, 0], ["Hg", "1d", "1/3", "2/3", 0.5], ["Cr", "1f", "2/3", "1/3", 0.5], ["Br", "6l", 0.3782, 0.0314, 0.3144]], "relaxed_in": "r²SCAN+U+rVV10 (U = 1 eV on Cr)", "before_relaxation": {"source": "a calculated one from the Alexandria database", "space_group": "P312", "cell": {"a": 7.088, "c": 8.06}, "sites": [["Cs", "1a", 0, 0, 0], ["Hg", "1d", "1/3", "2/3", 0.5], ["Cr", "1f", "2/3", "1/3", 0.5], ["Br", "6l", 0.389, 0.0355, 0.3146]]}}, "values": {"formation_energy_eV_per_atom": -1.039, "energy_above_hull_meV_per_atom": 76, "band_gap_eV": 2.14, "gap_is_direct": false, "least_direct_gap_eV": 2.18, "density_g_per_cm3": 4.35, "volume_Å3_per_atom": 36.72, "magnetic_order": "antiferromagnetic", "kind_of_order_is_decided_in_this_method": true, "net_moment_μB_per_formula_unit": 0.0, "formation_energy_with_spin_orbit_eV_per_atom": -1.034, "band_gap_with_spin_orbit_eV": 2.05, "dimensions_of_bonding": 3, "is_polar": false, "nearest_neighbours_Å": {"Cr–Br": 2.52, "Hg–Br": 2.8, "Cs–Br": 3.56}, "neighbours": {"Cs": "6 Br at 3.56 Å", "Hg": "6 Br at 2.80 Å [HgBr₆ octahedron, angles 78 to 94°]", "Cr": "6 Br at 2.52 Å [CrBr₆ octahedron]", "Br": "1 Cr at 2.52 Å, 1 Hg at 2.80 Å (Cr–Br–Hg 96°) and 1 Cs at 3.56 Å"}, "shortest_distances_of_other_pairs_Å": {"Hg–Cr": 3.98}, "lowest_mixture_of_other_formulas": [{"formula": "Cs3Cr2Br9", "space_group": "P6_3/mmc", "share_of_atoms": 0.518, "formation_energy_eV_per_atom": -1.518, "structure_is_from": "the Materials Project"}, {"formula": "HgBr2", "space_group": "Cmc2_1", "share_of_atoms": 0.333, "formation_energy_eV_per_atom": -0.542, "structure_is_from": "the Materials Project"}, {"formula": "CrBr3", "space_group": "R-3", "share_of_atoms": 0.148, "formation_energy_eV_per_atom": -0.996, "structure_is_from": "the Materials Project"}], "energy_above_that_mixture_meV_per_atom": 76}, "notes_on_the_results": {"notes": ["Through its 6 Br, Hg shares edges with 3 Cr. Through its 6 Br, Cr shares edges with 3 Hg. That count leaves out Cs.", "Occupations of the d shells' natural orbitals, out of 1 for each spin, with U = 1 eV on Cr: Cr, majority 0.99 × 3, 0.42 × 2 and minority 0.25 × 2, 0.07 × 3."]}, "run_times": {"relaxation_and_ground_state": ["The learned potential PET-OMat, first guess at the structure, which DFT may not use (9 atoms): 7 s on 4 vCPUs (Intel Xeon).", "r²SCAN+U+rVV10 single point, 6 runs (spin-polarised): from 14 s (9 atoms, 3×3×3 k-mesh, light settings) to 27 s (9 atoms, 48 k-points) on 4 vCPUs (Intel Xeon), summing to 2.1 min.", "r²SCAN+U+rVV10 relaxation, 4 runs (spin-polarised): from 15 s (9 atoms, 150 k-points, 2 steps) to 35 s (18 atoms, 96 k-points, 2 steps) on 16 vCPUs (Intel Xeon), summing to 1.8 min.", "r²SCAN+U+rVV10 single point (9 atoms, 3×3×3 k-mesh, light settings): 21 s on 4 vCPUs (Intel Xeon).", "r²SCAN+U+rVV10 single point with band energies, 4 runs (18 atoms, spin-polarised): from 21 s (12 k-points, bands at 12 k-points) to 69 s (96 k-points, bands at 34 k-points) on 16 vCPUs (Intel Xeon), summing to 3.5 min.", "r²SCAN+U+rVV10+SOC single point with band energies (18 atoms, 12 k-points, bands at 12 k-points): 83 s on 16 vCPUs (Intel Xeon).", "Together these used 1.9 vCPU-hours."]}}